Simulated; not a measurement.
{"formula": "TaMnCo4", "space_group": "F-43m", "property": "optical response and colour of a metal", "method": {"name": "r²SCAN", "program": "dft", "known_error": "In our tests on 21 metals, its reflectance near 633 nm missed the measured one by 4 percentage points in the median, but by 19 to 28 in copper, TiN and AuAl₂, and in an earlier test by 38 in VN."}, "notes": ["The spectrum is that of independent particles, without local fields or spin–orbit coupling. The free electrons' damping isn't calculated, but taken as 0.1 eV. The transitions between bands are smeared by 0.1 eV, and their lifetimes, which would smooth peaks and dips, are left out.", "A reflectance is a flat surface's at normal incidence, and the colour is that of its mirror reflection in daylight. They and ε are means over polarisations. The film is free-standing and has that mean ε, and the sunlight is AM1.5G. The sphere is far smaller than the wavelength, and a value for a range is a mean over photon energy. The dip is the lowest clear local minimum from 390 to 750 nm, and its place is only rough.", "These are the figures of the magnetic order that is given, and can change much with that order. The plasma energy and colour can be far off if the moments are false.", "The lowest plasmon is taken as the first energy at which ε₁ rises through zero with an ε₂ under 2, or under 5 if that zero is sharp. The strongest peak of energy loss can lie far higher. Over 8 eV ε₁ often grazes zero, so the plasmon can be many eV wide, and another zero could have counted. Its energy hasn't been tested against measurement.", "The remaining notes are on the crystal's structure and ground state.", "r²SCAN puts the magnetic metals Cr, Fe and Co too low in energy beside many of their compounds, so one that has been made can seem unstable, most of all where that element is among its competing phases.", "r²SCAN can give a metal moments that are too large, or that the real one lacks, and can choose the wrong order."], "values": {"unscreened_plasma_energy_of_free_electrons_eV": 3.68, "lowest_plasmon_eV": 9.67, "interband_onset_eV": null, "reflectance_percent": {"450 nm": 55, "550 nm": 57, "633 nm": 61, "650 nm": 60}, "permittivity_at_633_nm": {"ε1": -2.7, "ε2": 29}, "dip_in_reflectance": {"wavelength_nm": 410, "reflectance_percent": 51}, "interband_ε2": {"0.5 eV": 76, "0.75 eV": 77, "1 eV": 57, "1.25 eV": 42, "1.5 eV": 29, "2 eV": 28, "3 eV": 17, "5 eV": 9.8}, "plasmonic_quality_−ε1/ε2_at_633_nm": 0.09, "colour_CIELAB": {"L*": 80, "a*": 2, "b*": 3, "C*": 4}, "sunlight_absorbed_by_an_opaque_piece_percent": 38, "daylight_through_a_10_nm_film_percent": 19, "absorption_of_a_small_sphere_in_water_um2_per_um3": {"400 to 700 nm": 12, "700 to 1350 nm": 4.1}, "mean_interband_ε2_from_800_to_2500_nm": 56}, "structure": {"cell": {"a": 6.657}, "sites": [["Ta", "4a", 0, 0, 0], ["Mn", "4c", 0.25, 0.25, 0.25], ["Co", "16e", 0.6246, 0.6246, 0.6246]], "relaxed_in": "r²SCAN", "starting_structure": "a calculated one from the Alexandria database"}, "ground_state": {"method": "r²SCAN", "program": "dft", "energy_above_hull_meV_per_atom": 36, "magnetic_order": "ferromagnetic"}, "notes_on_the_results": {"notes": ["The mean ε₁ first rises through zero at 0.46 eV, but with an ε₂ of 89 that is too damped to count as a plasmon. The lowest zero that is sharp, or has little loss, is the plasmon at 9.67 eV.", "The mean ε₂ of the transitions between bands is already over 1 at 0.3 eV, the lowest energy that is looked at, so no onset is given. A clear window, in which it stays under 1 just above the plasmon, is looked for only where the plasmon lies under 5 eV.", "The absorption of a small sphere of it in water has no strong, clear peak between 0.5 and 5 eV, but rises to 54 μm² per μm³ by 5 eV. The sphere's plasmon needs ε₁ near −3.5 and a small ε₂."]}, "run_times": {"this_property": ["r²SCAN single point with independent-particle optics (6 atoms, 11×11×11 k-mesh, 55 empty bands, k·p interpolation between the k-points, spin-polarised): 8.2 min on 4 vCPUs (AMD EPYC)."]}}